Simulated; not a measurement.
{"material": "amorphous Si₀.₆La₀.₄O₁.₈ on monolayer MoTe₂", "family": "amorphous insulators on monolayer channels", "design": {"channel": "MoTe2", "host": "Si", "guest": "La", "share": 0.4, "nitrogen": 0}, "what": "one periodic stack of amorphous Si₀.₆La₀.₄O₁.₈ and monolayer MoTe₂, with two interfaces", "formula": "La20Mo12H8O94Si30Te24", "method": "A stack is periodic, with one perfect trigonal prismatic sheet of 12 formula units between the two faces of a film of the insulator. The film was melted and quenched alone by the learned potential PET-MAD, with every mass set to 25 u, and four hydrogens on each face, which extra anions balance (two H₂O in an oxide). Restraints kept it within 21 Å, the anions apart, and each hydrogen on an anion near its face. That potential, with D3's dispersion, laid the sheet on the film and set the stack's height. Then r²SCAN+rVV10 relaxed its atoms for up to about eight steps at Γ, and r²SCAN at one other k-point lined up the sheet and the film's middle by the potentials at their atoms. The insulator's edges are medians over 6 cells of the glass alone, which PET-MAD quenched and r²SCAN relaxed. They are from PBE0 with 1/ε∞ of exact exchange, in one snapshot of PET-MAD's zero-point and 300 K vibrations. The sheet is cut from the 2H crystal, as r²SCAN+rVV10 relaxes that. Its edges are the free sheet's in HSE06, each moved as spin–orbit coupling moves r²SCAN's. The code is our DFT code, but for the crystal, the spin–orbit shifts and the glass's ε∞, which are VASP's.", "check_against_measurements": {"summary": "This method failed its check, against 20 barriers for holes by photoemission on MoS₂ and WS₂ of one or more layers. A change of insulator was 1.31 eV off (root mean square), where 0.5 was allowed and predicting no change gives 1.28. The values were 1.0 eV off, and the worst, one each of TiO₂ and ZnO, 2.5 eV. Three changes of channel on silica were 0.95 eV off, against 0.57. Six conduction edges by internal photoemission were from 0.4 eV too low to 1.4 eV too high. These figures are from before hydrogen was tethered to the anions in the melt. The channel's gap, which the barrier for electrons subtracts, is unchecked, as are the density, the permittivity and the bonds.", "properties": {}}, "caveats": ["The barriers rest on the dipoles of the film's faces, which the potential and the assumed amount of hydrogen set, and the standard errors leave that out. The potential feels no long-range field, and nothing keeps a film unpolarised. So a stack's barriers are for the film's middle, between faces whose own can differ by 2 eV. An insulator that is grown on a sheet may meet it quite differently, and its screening of the sheet's gap isn't included.", "A stack has a gap if r²SCAN gives it over 0.3 eV at its one k-point. The others are averaged in, and the mean is unsound if they are the majority.", "By our own rule, a cell is partly crystallised if its cations' strongest Bragg peak is over half a perfect crystal's. Glassy ones have 0.15 to 0.4 of it, and some lie between.", "The hybrid's gaps of these glasses can miss those of real films by about 2 eV either way. Silica's is 9.9 eV against a measured 8.9 (Afanas'ev and Stesmans, 2000).", "The quick quench leaves defects in some films, such as molecules of water, or silicon with under four anions."], "against_photoemission": "This very pair wasn't compared. In the check's SiO₂ on multilayer MoTe₂, the insulator's conduction edge over the channel's valence edge is 0.28 eV below one group's measured value. This design may miss by another amount.", "this_stack": {"electron_barrier_ev": 2.367, "hole_barrier_ev": 3.614, "r2scan_gap_at_one_k_point_ev": 1.52}, "mean_of_all_stacks": {"electron_barrier_ev": 2.613, "hole_barrier_ev": 3.368, "percent_with_a_gap": 100.0}, "partly_crystallised": false, "strongest_bragg_peak_of_the_cations": 0.191, "closest_pair_across_without_hydrogen": {"atoms": "Te–O", "angstrom": 3.31}, "hydrogens_on_no_anion": 0, "oxygens_with_two_or_more_hydrogens": 1, "silicons_with_under_four_anions": 0, "quench_ps": 14.7, "structure_from_learned_potential": {"lattice_angstrom": [[12.271, 0.0, 0.0], [-6.135, 10.627, 0.0], [0.0, 0.0, 27.476]], "sites_fractional": [["Mo", 0.1488, 0.6578, 0.0558], ["Te", 0.8127, 0.3242, 0.9915], ["Te", 0.8144, 0.3224, 0.1198], ["Mo", 0.3151, 0.9909, 0.0564], ["Te", 0.9825, 0.6579, 0.9905], ["Te", 0.9823, 0.6572, 0.1219], ["Mo", 0.1482, 0.1572, 0.0558], ["Te", 0.8155, 0.8231, 0.9916], ["Te", 0.8151, 0.826, 0.1201], ["Mo", 0.3156, 0.491, 0.0555], ["Te", 0.9826, 0.1574, 0.9894], ["Te", 0.9814, 0.1579, 0.1208], ["Mo", 0.4825, 0.8242, 0.0556], ["Te", 0.1497, 0.492, 0.99], ["Te", 0.1481, 0.4902, 0.1208], ["Mo", 0.483, 0.3245, 0.0561], ["Te", 0.1486, 0.9901, 0.9907], ["Te", 0.1482, 0.9912, 0.1217], ["Mo", 0.6477, 0.6569, 0.0561], ["Te", 0.316, 0.3234, 0.9906], ["Te", 0.3152, 0.3243, 0.121], ["Mo", 0.8155, 0.9927, 0.0551], ["Te", 0.4825, 0.6576, 0.9903], ["Te", 0.4813, 0.6572, 0.1211], ["Mo", 0.6468, 0.1549, 0.0555], ["Te", 0.3156, 0.8254, 0.9906], ["Te", 0.3158, 0.8236, 0.1212], ["Mo", 0.8158, 0.4926, 0.0562], ["Te", 0.4805, 0.1563, 0.9905], ["Te", 0.4829, 0.1575, 0.1214], ["Mo", 0.9831, 0.824, 0.0562], ["Te", 0.649, 0.491, 0.9907], ["Te", 0.6491, 0.4917, 0.1218], ["Mo", 0.9824, 0.3241, 0.0552], ["Te", 0.6481, 0.9898, 0.9895], ["Te", 0.6491, 0.9903, 0.1211], ["Si", 0.8567, 0.5146, 0.7143], ["O", 0.0807, 0.7003, 0.3533], ["Si", 0.9517, 0.3137, 0.4391], ["O", 0.0086, 0.0837, 0.5219], ["O", 0.5981, 0.1127, 0.7995], ["Si", 0.2714, 0.3915, 0.7658], ["O", 0.948, 0.141, 0.7387], ["O", 0.3665, 0.1045, 0.388], ["O", 0.0627, 0.9966, 0.2536], ["O", 0.2052, 0.8856, 0.8527], ["O", 0.1954, 0.7091, 0.7949], ["Si", 0.4167, 0.0082, 0.3918], ["O", 0.6895, 0.6457, 0.4678], ["La", 0.8597, 0.583, 0.5947], ["O", 0.8903, 0.7072, 0.4182], ["O", 0.8373, 0.1245, 0.8342], ["O", 0.8964, 0.4806, 0.6625], ["Si", 0.6019, 0.6472, 0.6279], ["O", 0.0433, 0.5406, 0.568], ["Si", 0.5455, 0.5617, 0.4437], ["La", 0.8663, 0.8907, 0.5532], ["O", 0.001, 0.4128, 0.485], ["O", 0.4984, 0.8269, 0.329], ["O", 0.4881, 0.8826, 0.6517], ["Si", 0.6992, 0.7978, 0.2562], ["Si", 0.7597, 0.7168, 0.7224], ["O", 0.8833, 0.8516, 0.715], ["Si", 0.4081, 0.7321, 0.636], ["O", 0.0211, 0.7757, 0.7901], ["O", 0.8162, 0.2964, 0.4271], ["Si", 0.1943, 0.716, 0.3874], ["O", 0.5453, 0.0417, 0.3645], ["La", 0.1198, 0.5554, 0.6563], ["O", 0.7552, 0.9519, 0.251], ["O", 0.6812, 0.4068, 0.6338], ["O", 0.8994, 0.414, 0.2258], ["O", 0.0485, 0.7139, 0.6306], ["O", 0.0827, 0.1856, 0.6205], ["O", 0.2401, 0.1166, 0.5817], ["Si", 0.4457, 0.9553, 0.6911], ["O", 0.4199, 0.8845, 0.8357], ["O", 0.3115, 0.9387, 0.6739], ["La", 0.7708, 0.8178, 0.3886], ["O", 0.6392, 0.6903, 0.6855], ["O", 0.0048, 0.6054, 0.7338], ["Si", 0.5424, 0.3776, 0.6186], ["O", 0.9548, 0.3448, 0.8832], ["O", 0.4489, 0.9017, 0.7447], ["La", 0.4149, 0.0828, 0.6018], ["O", 0.7414, 0.0166, 0.3407], ["O", 0.6773, 0.9213, 0.5548], ["O", 0.9013, 0.7157, 0.5177], ["O", 0.8212, 0.1939, 0.2717], ["O", 0.0133, 0.9416, 0.6134], ["Si", 0.5971, 0.9421, 0.3613], ["O", 0.4676, 0.4112, 0.4519], ["O", 0.186, 0.0812, 0.6753], ["O", 0.24, 0.689, 0.8836], ["Si", 0.2027, 0.4788, 0.3903], ["La", 0.3134, 0.2675, 0.3868], ["O", 0.3012, 0.8654, 0.3814], ["O", 0.4821, 0.6331, 0.4739], ["La", 0.7483, 0.2586, 0.6586], ["O", 0.6268, 0.1131, 0.5923], ["Si", 0.8184, 0.0676, 0.2895], ["O", 0.8505, 0.4017, 0.3194], ["O", 0.4525, 0.9999, 0.4496], ["O", 0.8252, 0.3553, 0.5561], ["O", 0.4237, 0.1508, 0.5064], ["O", 0.9518, 0.8931, 0.339], ["Si", 0.7138, 0.0687, 0.5627], ["O", 0.6215, 0.9003, 0.7928], ["La", 0.4966, 0.7044, 0.7534], ["Si", 0.3571, 0.0064, 0.4911], ["Si", 0.0458, 0.2799, 0.7546], ["Si", 0.0275, 0.1062, 0.4645], ["Si", 0.1236, 0.9188, 0.813], ["O", 0.0396, 0.9742, 0.8322], ["O", 0.8012, 0.7681, 0.2302], ["La", 0.5295, 0.8646, 0.4912], ["La", 0.4602, 0.6377, 0.3132], ["O", 0.1477, 0.2958, 0.8007], ["O", 0.7675, 0.384, 0.7407], ["Si", 0.3323, 0.5581, 0.4922], ["O", 0.9717, 0.3177, 0.6514], ["Si", 0.9854, 0.2334, 0.6098], ["O", 0.2874, 0.7006, 0.6033], ["O", 0.3762, 0.9267, 0.5353], ["O", 0.5375, 0.1065, 0.6878], ["Si", 0.27, 0.7978, 0.8451], ["O", 0.519, 0.4952, 0.6276], ["O", 0.2115, 0.9911, 0.7665], ["O", 0.5569, 0.7078, 0.2389], ["O", 0.3126, 0.4636, 0.5346], ["La", 0.0978, 0.9023, 0.4009], ["O", 0.3304, 0.5298, 0.7911], ["Si", 0.9716, 0.4032, 0.5427], ["La", 0.1731, 0.7319, 0.5276], ["O", 0.6874, 0.7611, 0.3142], ["O", 0.8415, 0.1186, 0.5973], ["La", 0.1379, 0.4939, 0.8454], ["La", 0.9071, 0.5142, 0.3871], ["O", 0.0477, 0.4055, 0.3945], ["La", 0.0766, 0.8588, 0.6906], ["O", 0.1601, 0.0993, 0.3428], ["Si", 0.0353, 0.0239, 0.3097], ["O", 0.5112, 0.7015, 0.6109], ["O", 0.2114, 0.9309, 0.4772], ["O", 0.1723, 0.3737, 0.7199], ["O", 0.1321, 0.6832, 0.4411], ["O", 0.7067, 0.1097, 0.5071], ["O", 0.5252, 0.3388, 0.5615], ["La", 0.8, 0.2911, 0.8155], ["O", 0.4419, 0.2572, 0.6497], ["La", 0.3655, 0.1701, 0.7268], ["O", 0.2516, 0.4761, 0.4448], ["O", 0.731, 0.6958, 0.5981], ["Si", 0.9027, 0.3491, 0.2775], ["O", 0.2526, 0.6246, 0.3724], ["O", 0.051, 0.3878, 0.2842], ["O", 0.7881, 0.4954, 0.467], ["Si", 0.5329, 0.964, 0.7961], ["O", 0.9705, 0.194, 0.4443], ["La", 0.3203, 0.2834, 0.5252], ["La", 0.8539, 0.9654, 0.7905], ["O", 0.9693, 0.5432, 0.8276], ["O", 0.5589, 0.6027, 0.3874], ["O", 0.9883, 0.3652, 0.7742], ["O", 0.0321, 0.3201, 0.5614], ["La", 0.6688, 0.2771, 0.4942], ["O", 0.8008, 0.6104, 0.7089], ["Si", 0.0418, 0.6552, 0.7904], ["O", 0.2651, 0.4217, 0.3545], ["O", 0.9563, 0.9685, 0.4382], ["O", 0.3531, 0.6519, 0.686], ["O", 0.6955, 0.7162, 0.7734], ["O", 0.3205, 0.6816, 0.5012], ["Si", 0.8217, 0.6403, 0.4697], ["O", 0.6158, 0.8908, 0.414], ["O", 0.9626, 0.1035, 0.3022], ["O", 0.8332, 0.8804, 0.8773], ["Si", 0.1308, 0.0841, 0.622], ["O", 0.3697, 0.3476, 0.7535], ["O", 0.1799, 0.1792, 0.4509], ["H", 0.1285, 0.9768, 0.2487], ["H", 0.8481, 0.4528, 0.2271], ["H", 0.8879, 0.8337, 0.2341], ["H", 0.0642, 0.3226, 0.2975], ["H", 0.89, 0.1584, 0.8627], ["H", 0.9224, 0.9026, 0.8709], ["H", 0.9321, 0.3512, 0.9163], ["H", 0.7869, 0.793, 0.8863]]}, "structure_after_r2scan": {"lattice_angstrom": [[12.271, 0.0, 0.0], [-6.135, 10.627, 0.0], [0.0, 0.0, 27.476]], "sites_fractional": [["Mo", 0.0958, 0.6413, 0.0514], ["Te", 0.7769, 0.3226, 0.9922], ["Te", 0.7757, 0.3212, 0.1094], ["Mo", 0.2777, 0.0071, 0.0522], ["Te", 0.9455, 0.6578, 0.983], ["Te", 0.9445, 0.655, 0.1202], ["Mo", 0.0943, 0.14, 0.0523], ["Te", 0.7758, 0.8201, 0.9945], ["Te", 0.7767, 0.8239, 0.1113], ["Mo", 0.2791, 0.506, 0.0519], ["Te", 0.9447, 0.1545, 0.9831], ["Te", 0.9435, 0.1571, 0.1205], ["Mo", 0.461, 0.8227, 0.0516], ["Te", 0.1142, 0.4912, 0.9839], ["Te", 0.1113, 0.4895, 0.1197], ["Mo", 0.4612, 0.3226, 0.0517], ["Te", 0.1105, 0.9897, 0.9839], ["Te", 0.1107, 0.9897, 0.1208], ["Mo", 0.5926, 0.6379, 0.0526], ["Te", 0.2776, 0.3223, 0.9926], ["Te", 0.2785, 0.323, 0.1115], ["Mo", 0.7774, 0.0069, 0.0515], ["Te", 0.4448, 0.656, 0.9833], ["Te", 0.4436, 0.6565, 0.121], ["Mo", 0.5928, 0.1379, 0.0506], ["Te", 0.279, 0.8259, 0.9927], ["Te", 0.2781, 0.8234, 0.1111], ["Mo", 0.7778, 0.5066, 0.0512], ["Te", 0.4426, 0.1557, 0.9828], ["Te", 0.4456, 0.1564, 0.1201], ["Mo", 0.961, 0.8227, 0.0524], ["Te", 0.6104, 0.4898, 0.9834], ["Te", 0.6119, 0.489, 0.1206], ["Mo", 0.961, 0.3223, 0.0511], ["Te", 0.6108, 0.9879, 0.9824], ["Te", 0.6108, 0.9898, 0.12], ["Si", 0.8695, 0.5296, 0.7114], ["O", 0.0815, 0.6592, 0.3603], ["Si", 0.9567, 0.3093, 0.4377], ["O", 0.0594, 0.1139, 0.5241], ["O", 0.6044, 0.1192, 0.7993], ["Si", 0.2721, 0.3993, 0.7689], ["O", 0.9641, 0.144, 0.7343], ["O", 0.3713, 0.0971, 0.3938], ["O", 0.0462, 0.9567, 0.2599], ["O", 0.2169, 0.8968, 0.8531], ["O", 0.2008, 0.7182, 0.7954], ["Si", 0.4146, 0.9949, 0.3936], ["O", 0.6924, 0.6356, 0.4708], ["La", 0.8675, 0.5851, 0.5914], ["O", 0.8918, 0.7029, 0.4173], ["O", 0.8632, 0.1461, 0.8261], ["O", 0.9174, 0.4949, 0.6616], ["Si", 0.6185, 0.6619, 0.6263], ["O", 0.0534, 0.5414, 0.5684], ["Si", 0.5499, 0.5537, 0.4454], ["La", 0.8899, 0.9028, 0.5513], ["O", 0.9836, 0.4033, 0.4844], ["O", 0.505, 0.8155, 0.3324], ["O", 0.4972, 0.8802, 0.6538], ["Si", 0.7088, 0.7816, 0.2561], ["Si", 0.776, 0.731, 0.7188], ["O", 0.9044, 0.863, 0.7164], ["Si", 0.4187, 0.7303, 0.6393], ["O", 0.0188, 0.7769, 0.7976], ["O", 0.8225, 0.2864, 0.4193], ["Si", 0.1998, 0.7127, 0.3961], ["O", 0.5458, 0.03, 0.3674], ["La", 0.1338, 0.5336, 0.6634], ["O", 0.753, 0.9333, 0.2516], ["O", 0.6881, 0.4053, 0.6297], ["O", 0.9055, 0.3817, 0.2188], ["O", 0.0578, 0.7396, 0.6174], ["O", 0.1197, 0.2118, 0.6189], ["O", 0.2605, 0.1164, 0.5869], ["Si", 0.46, 0.9632, 0.6898], ["O", 0.4292, 0.8894, 0.8355], ["O", 0.3307, 0.956, 0.671], ["La", 0.7807, 0.8188, 0.39], ["O", 0.6642, 0.7224, 0.6815], ["O", 0.0145, 0.6245, 0.7332], ["Si", 0.547, 0.3848, 0.6239], ["O", 0.948, 0.3484, 0.8821], ["O", 0.4538, 0.9115, 0.7445], ["La", 0.4484, 0.1091, 0.6024], ["O", 0.7441, 0.0018, 0.3427], ["O", 0.6934, 0.9212, 0.5514], ["O", 0.9137, 0.7143, 0.5148], ["O", 0.8129, 0.1714, 0.2717], ["O", 0.0257, 0.9617, 0.6155], ["Si", 0.6003, 0.9322, 0.3647], ["O", 0.47, 0.4026, 0.4513], ["O", 0.1948, 0.0914, 0.6796], ["O", 0.2473, 0.6973, 0.8837], ["Si", 0.2152, 0.4794, 0.3997], ["La", 0.3237, 0.2612, 0.3825], ["O", 0.2943, 0.8599, 0.3778], ["O", 0.4801, 0.6201, 0.4752], ["La", 0.7655, 0.2694, 0.6567], ["O", 0.6546, 0.1136, 0.5919], ["Si", 0.816, 0.0487, 0.2898], ["O", 0.8365, 0.3845, 0.3103], ["O", 0.4429, 0.9717, 0.4511], ["O", 0.8337, 0.3592, 0.5605], ["O", 0.4628, 0.1554, 0.5081], ["O", 0.9915, 0.9259, 0.3557], ["Si", 0.7394, 0.07, 0.5609], ["O", 0.6318, 0.9095, 0.7911], ["La", 0.5118, 0.7077, 0.7568], ["Si", 0.3785, 0.0079, 0.4968], ["Si", 0.0462, 0.2847, 0.7518], ["Si", 0.0354, 0.1049, 0.4665], ["Si", 0.1308, 0.9228, 0.8131], ["O", 0.061, 0.9962, 0.8289], ["O", 0.8092, 0.7577, 0.226], ["La", 0.528, 0.8432, 0.4948], ["La", 0.4719, 0.6276, 0.3173], ["O", 0.1408, 0.3099, 0.8014], ["O", 0.7746, 0.4021, 0.7384], ["Si", 0.3348, 0.5438, 0.4998], ["O", 0.9834, 0.3147, 0.6479], ["Si", 0.0056, 0.2351, 0.606], ["O", 0.2883, 0.6931, 0.6121], ["O", 0.4002, 0.9301, 0.541], ["O", 0.5629, 0.1116, 0.6851], ["Si", 0.2789, 0.8065, 0.8451], ["O", 0.5414, 0.5112, 0.6351], ["O", 0.2152, 0.9795, 0.7641], ["O", 0.5647, 0.6859, 0.2424], ["O", 0.3274, 0.4511, 0.5414], ["La", 0.1029, 0.8951, 0.4215], ["O", 0.3329, 0.5379, 0.7935], ["Si", 0.9776, 0.4052, 0.5432], ["La", 0.1874, 0.7448, 0.5422], ["O", 0.7121, 0.7533, 0.3144], ["O", 0.8698, 0.1087, 0.5935], ["La", 0.1405, 0.5008, 0.8505], ["La", 0.8939, 0.4941, 0.3782], ["O", 0.06, 0.4071, 0.3968], ["La", 0.091, 0.8666, 0.6861], ["O", 0.191, 0.1357, 0.3256], ["Si", 0.0515, 0.0281, 0.3117], ["O", 0.5185, 0.7048, 0.6082], ["O", 0.2306, 0.9561, 0.4924], ["O", 0.1806, 0.3843, 0.7199], ["O", 0.1544, 0.7248, 0.4501], ["O", 0.7499, 0.1252, 0.5066], ["O", 0.5034, 0.3306, 0.5695], ["La", 0.8042, 0.3011, 0.8117], ["O", 0.4594, 0.2699, 0.6601], ["La", 0.3692, 0.1731, 0.7319], ["O", 0.2436, 0.4541, 0.4553], ["O", 0.7417, 0.7045, 0.5932], ["Si", 0.8964, 0.3264, 0.2737], ["O", 0.2724, 0.631, 0.3922], ["O", 0.0418, 0.3676, 0.2878], ["O", 0.7946, 0.4892, 0.4656], ["Si", 0.5401, 0.9702, 0.7951], ["O", 0.981, 0.1929, 0.4448], ["La", 0.3151, 0.2654, 0.523], ["La", 0.8744, 0.9764, 0.7897], ["O", 0.9765, 0.5435, 0.8256], ["O", 0.5723, 0.6004, 0.3895], ["O", 0.9797, 0.3676, 0.7608], ["O", 0.042, 0.323, 0.5582], ["La", 0.6949, 0.2742, 0.491], ["O", 0.8127, 0.6236, 0.7003], ["Si", 0.0474, 0.6628, 0.7913], ["O", 0.2839, 0.4336, 0.3619], ["O", 0.9395, 0.9535, 0.4567], ["O", 0.3732, 0.6471, 0.689], ["O", 0.7075, 0.7179, 0.77], ["O", 0.3212, 0.6658, 0.5108], ["Si", 0.8266, 0.6337, 0.4687], ["O", 0.621, 0.8842, 0.4178], ["O", 0.9611, 0.0888, 0.3016], ["O", 0.8466, 0.9003, 0.8768], ["Si", 0.1507, 0.0979, 0.6247], ["O", 0.3642, 0.3458, 0.7606], ["O", 0.1717, 0.1462, 0.4404], ["H", 0.1157, 0.9439, 0.2531], ["H", 0.8443, 0.4062, 0.2113], ["H", 0.8961, 0.8211, 0.2326], ["H", 0.0558, 0.3028, 0.3008], ["H", 0.908, 0.1766, 0.8566], ["H", 0.9325, 0.9172, 0.8811], ["H", 0.9108, 0.3513, 0.9127], ["H", 0.7916, 0.8264, 0.8957]]}, "definitions": "The barrier for holes is the channel's valence edge less the insulator's, and that for electrons is the insulator's conduction edge less the channel's. By our own rule, the glass's valence edge passes over one filled level for every 20 anions, which in oxides usually puts it 0.2 to 0.7 eV under the highest, and with nitrogen can put it further. Its conduction edge passes over up to as many empty levels that are spread over fewer than ten atoms.", "run_times": ["r²SCAN and HSE06 on the channel in our DFT code, 2 runs (3 to 12 atoms): 17 to 235 s each on 16 vCPUs (AMD EPYC, Intel Xeon).", "melt, quench and vibrations of the glass with PET-MAD, 6 runs (112 atoms): 1,949 to 2,708 s each on 4 vCPUs (AMD EPYC).", "r²SCAN relaxation of the glass in our DFT code, 6 runs (112 atoms): 209 to 543 s each on 16 vCPUs (AMD EPYC).", "levels of the glass in our DFT code, once with HSE06 and twice with dielectric-dependent PBE0, 6 runs (112 atoms): 307 to 638 s each on 16 vCPUs (AMD EPYC).", "melt and quench of the film with PET-MAD, 16 runs (152 atoms): 1,329 to 2,670 s each on 4 vCPUs (AMD EPYC, Intel Xeon).", "relaxation of the sheet on the film with PET-MAD and D3, 16 runs (188 atoms): 580 to 954 s each on 4 vCPUs (AMD EPYC).", "r²SCAN+rVV10 relaxation of the stack in our DFT code, 16 runs (188 atoms): 109 to 526 s each on 16 vCPUs (AMD EPYC, Intel Xeon)."]}